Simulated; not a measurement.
{"material": "AlN with Sc on 8.33% of the cation sites, as a (0001) film at -2% biaxial strain", "wanted": "its permittivity, stiffness and piezoelectric constants", "series": ["AlN with 4 Sc on cation sites, in a cell of 48 formula units, as a film: the strain changes", "AlN with 4 X on cation sites, in a cell of 48 formula units, as a film at -2% strain: the element X changes", "AlN with n Sc on cation sites, in a cell of 48 formula units, as a film at -2% strain: the number n changes"], "method": "Plane-wave PAW DFT in our DFT code, at 0 K, in a neutral periodic cell of 48 formula units, Al44Sc4N48, with a smooth cutoff centred at 570 eV (510 in HSE06). Structures were searched with the learned potential PET-MAD, and relaxed on the forces of r²SCAN+rVV10. The cations are in one fixed quasi-random arrangement. The film is a bulk cell with no surfaces, whose plane is held at this strain from the same composition's stress-free wurtzite phase (positive is tensile). Its height is free. Values in r²SCAN, PBEsol and LDA are each relaxed again in that functional, on its own lattice. Gaps are between the last filled and the first empty level on four k-points that include Γ, after a search for lower electronic states, and HSE06's are on the r²SCAN+rVV10 structures. Optical permittivities and Born charges are by perturbation theory, on k-points that our DFT code refines. The ions' harmonic response, the stiffness and the Berry phases are by finite differences on the k-point (¼, ¼, ¼).", "definitions": "Permittivities are relative and at fixed strain, stiffnesses are at fixed field, and piezoelectric constants are the proper ones. All are those of one domain, with no part from moving walls, hopping defects or a change of phase. Axis 3 is c, from a cation to the anion that it bonds along c, and the tensors are averaged about it. d33f = e33/C33 and e31f = e31 − e33·C13/C33 are a clamped film's, kt² = e33²/(e33² + ε₀·ε33·C33), and the sound speed is the longitudinal one at open circuit. Stiffnesses are the slopes of the stress in the strained state, and C13 is that of σ3. The effective polar frequency is that at which one vibration with all the Born charges' strength would give the ions' part of the permittivity. The shifts are means along axis 3, for a field or a strain along it, and linearity is tested only there. Coordinations are Hoppe's effective ones.", "known_errors": ["Mean errors of r²SCAN+rVV10 against measurements at room temperature, with marks that were set beforehand: undoped wurtzites' stiffness, 5% on 15 values (mark 10%); undoped wurtzites' piezoelectric constants, 17% on 6 values (mark 20%); undoped wurtzites' static permittivity, 8% on 5 values (mark 15%); AlScN's stiffness, 5% on 14 values (mark 10%) and 8% on 6 changes with doping (mark 50%); AlScN's piezoelectric constants e, 10% on 11 values (mark 20%) and 22% on 2 changes with doping (mark 50%); AlScN's piezoelectric constants d, 13% on 7 values (mark 30%); d33 in wurtzite alloys other than AlScN, 57% on 4 values (mark 30%), which misses; their gain in d33, 37% on 6 changes with doping (mark 50%); AlN alloys' coupling, 36% on 7 values (mark 30%) and 65% on 2 changes with doping (mark 50%), which misses; AlN alloys' sound speed, 6% on 5 values (mark 7%) and 20% on 3 changes with doping (mark 50%); AlN alloys' static permittivity, 19% on 8 values (mark 20%); wurtzites' optical permittivity, 12% on 11 values (mark 10%) and 37% on 5 changes with doping (mark 50%), which misses.", "For AlN and its alloys alone, the sizes were off by these amounts: static permittivity −35 to +15% (9 values); constants e −13 to +24% (14 values); constants d −22 to +28% (9 values); coupling −4 to +94% (7 values); stiffness −16 to +14% (19 values); optical permittivity −6 to −3% (3 values).", "Most alloys' measured values are films' or resonators', and laboratories differ by up to about half, so that error may not all be the method's. Strained films, GaN's piezoelectric constants and hosts other than AlN, GaN and ZnO weren't checked against measurements.", "Against denser k-meshes, in three alloys, the semilocal permittivities, stiffnesses and e33 moved by 0.2% at most, and the shears' e by under 2%.", "In 8 polar cells VASP, along our DFT code's patterns of shifts, differed on average by 12.6% in the ions' part of ε33, 1.2% in e33 and 0.3% in C33.", "In 12 nitride alloys, the standard deviation between two or three quasi-random arrangements was 0 to 8% in e33, 1 to 12% in d33f and 0 to 5% in ε33."], "phases": {"wurtzite": {"static_permittivity_33": {"r²SCAN+rVV10": 9.46, "r²SCAN": 9.49, "PBEsol": 10.08, "LDA": 9.83}, "static_permittivity_11": {"r²SCAN+rVV10": 7.93, "r²SCAN": 7.94, "PBEsol": 8.45, "LDA": 8.27}, "optical_permittivity_33": {"r²SCAN+rVV10": 4.59, "r²SCAN": 4.57, "PBEsol": 4.99, "LDA": 4.91}, "optical_permittivity_11": {"r²SCAN+rVV10": 4.36, "r²SCAN": 4.34, "PBEsol": 4.73, "LDA": 4.65}, "e33_C_per_m2": {"r²SCAN+rVV10": 1.31, "r²SCAN": 1.26, "PBEsol": 1.36, "LDA": 1.43}, "e31_C_per_m2": {"r²SCAN+rVV10": -0.74, "r²SCAN": -0.72, "PBEsol": -0.76, "LDA": -0.79}, "e15_C_per_m2": {"r²SCAN+rVV10": -0.45, "r²SCAN": -0.43, "PBEsol": -0.47, "LDA": -0.49}, "d33f_pm_per_V": {"r²SCAN+rVV10": 3.38, "r²SCAN": 3.27, "PBEsol": 3.79, "LDA": 3.82}, "e31f_C_per_m2": {"r²SCAN+rVV10": -1.15, "r²SCAN": -1.11, "PBEsol": -1.22, "LDA": -1.28}, "thickness_coupling_kt2_percent": {"r²SCAN+rVV10": 5.0, "r²SCAN": 4.7, "PBEsol": 5.5, "LDA": 5.9}, "C33_GPa": {"r²SCAN+rVV10": 388, "r²SCAN": 387, "PBEsol": 359, "LDA": 375}, "C11_GPa": {"r²SCAN+rVV10": 411, "r²SCAN": 410, "PBEsol": 381, "LDA": 398}, "C12_GPa": {"r²SCAN+rVV10": 170, "r²SCAN": 168, "PBEsol": 164, "LDA": 173}, "C13_GPa": {"r²SCAN+rVV10": 122, "r²SCAN": 120, "PBEsol": 121, "LDA": 128}, "C44_GPa": {"r²SCAN+rVV10": 105, "r²SCAN": 106, "PBEsol": 95, "LDA": 99}, "sound_speed_along_c_km_per_s": {"r²SCAN+rVV10": 10.96, "r²SCAN": 10.95, "PBEsol": 10.61, "LDA": 10.74}, "gap_eV": {"r²SCAN+rVV10": 4.89, "r²SCAN": 4.91, "PBEsol": 4.31, "LDA": 4.31, "HSE06": 5.82}, "lattice_constants_A": {"r²SCAN+rVV10": [3.079, 5.055], "r²SCAN": [3.082, 5.062], "PBEsol": [3.087, 5.065], "LDA": [3.063, 5.025]}, "what_explains_them_in_r²SCAN+rVV10": {"c_over_a": 1.642, "mean_u": 0.3777, "least_and_most_buckling_of_a_column_A": [0.53, 0.66], "volume_per_cation_site_A3": 20.75, "density_g_per_cm3": 3.4, "by_element": {"Al": {"coordination": 4.0, "bond_A": 1.876, "bader_charge_e": 2.5, "born_charge_11_33_e": [2.55, 2.69], "shift_against_N_pm_per_MV_per_cm": 0.2, "shift_against_N_pm_per_percent_of_strain": 0.76}, "Sc": {"coordination": 4.0, "bond_A": 2.035, "bader_charge_e": 1.87, "born_charge_11_33_e": [2.98, 3.11], "shift_against_N_pm_per_MV_per_cm": 0.28, "shift_against_N_pm_per_percent_of_strain": 2.37}, "N": {"coordination": 3.9, "bond_A": 1.884, "bader_charge_e": -2.45, "born_charge_11_33_e": [-2.58, -2.72]}}, "mean_stress_in_the_plane_GPa": -9.5, "effective_polar_frequency_11_33_per_cm": [689, 621], "ions'_part_of_the_permittivity_33": {"linear": 4.87, "between fields of ±1 MV/cm": 4.87}, "with_the_ions_clamped": {"e33_C_per_m2": -0.57, "C33_GPa": 483}, "ions'_part_of_e33_C_per_m2": {"linear": 1.88, "between strains of ±0.5%": 1.88}}}}, "changes": {"from": "AlN with Sc on 8.33% of the cation sites, as a (0001) film at 0% biaxial strain", "the wurtzite phase's static permittivity along c": {"r²SCAN+rVV10": -0.52, "r²SCAN": -0.52, "PBEsol": -0.59, "LDA": -0.58, "methods_agree_on_the_sign": "yes"}, "the wurtzite phase's e33, in C/m²": {"r²SCAN+rVV10": -0.44, "r²SCAN": -0.43, "PBEsol": -0.47, "LDA": -0.47, "methods_agree_on_the_sign": "yes"}, "the wurtzite phase's d33 with its plane clamped, in pm/V": {"r²SCAN+rVV10": -1.92, "r²SCAN": -1.85, "PBEsol": -2.25, "LDA": -2.23, "methods_agree_on_the_sign": "yes"}, "the wurtzite phase's thickness coupling kt², in %": {"r²SCAN+rVV10": -4.5, "r²SCAN": -4.2, "PBEsol": -4.9, "LDA": -5.2, "methods_agree_on_the_sign": "yes"}, "the wurtzite phase's C33, in GPa": {"r²SCAN+rVV10": 58, "r²SCAN": 56, "PBEsol": 56, "LDA": 60, "methods_agree_on_the_sign": "yes"}}, "r²SCAN+rVV10_structure_of_the_wurtzite_phase": {"cell_A": [[9.237, 0.0, 0.0], [0.0, 10.666, 0.0], [0.0, 0.0, 10.111]], "fractional_positions": {"Al": "0.9992 0.0013 0.0002; 0.1656 0.2502 0.9996; 0.0010 0.1668 0.2503; 0.1618 0.4157 0.2477; 0.9962 0.9997 0.5002; 0.1623 0.2510 0.4999; 0.9998 0.1669 0.7497; 0.1634 0.4171 0.7530; 0.9988 0.5005 0.9998; 0.1650 0.7497 0.0004; 0.0019 0.6669 0.2500; 0.1628 0.9161 0.2467; 0.9956 0.4990 0.5008; 0.1618 0.7520 0.4999; 0.0006 0.6660 0.7498; 0.1636 0.9163 0.7542; 0.3326 0.0001 0.0009; 0.5004 0.2477 0.0038; 0.3309 0.1695 0.2477; 0.5032 0.4116 0.2482; 0.5043 0.2469 0.4964; 0.3316 0.1637 0.7528; 0.3317 0.5012 0.0058; 0.4980 0.7513 0.9967; 0.3304 0.6726 0.2482; 0.5007 0.9189 0.2465; 0.5033 0.7523 0.5041; 0.3297 0.6702 0.7522; 0.5009 0.9170 0.7537; 0.6679 0.0003 0.9997; 0.8337 0.2494 0.9999; 0.6686 0.1649 0.2498; 0.8356 0.4128 0.2504; 0.6716 0.9983 0.4998; 0.8335 0.2490 0.4995; 0.6682 0.1623 0.7491; 0.8369 0.4157 0.7507; 0.6688 0.4982 0.0011; 0.8365 0.7519 0.9975; 0.8365 0.9195 0.2496; 0.6737 0.4989 0.5021; 0.8351 0.7505 0.5038; 0.6698 0.6689 0.7506; 0.8351 0.9173 0.7506", "Sc": "0.3330 0.0000 0.4967; 0.5002 0.4141 0.7510; 0.3315 0.5017 0.4901; 0.6667 0.6681 0.2484", "N": "0.0002 0.0032 0.1869; 0.1650 0.2508 0.1860; 0.9989 0.1647 0.4390; 0.1500 0.4114 0.4324; 0.0002 0.0011 0.6887; 0.1671 0.2505 0.6895; 0.9999 0.1670 0.9373; 0.1661 0.4171 0.9416; 0.9979 0.5011 0.1870; 0.1645 0.7500 0.1867; 0.9984 0.6645 0.4392; 0.1515 0.9127 0.4323; 0.0000 0.4996 0.6890; 0.1643 0.7524 0.6886; 0.0005 0.6659 0.9369; 0.1651 0.9165 0.9419; 0.3311 0.0017 0.1919; 0.5008 0.2455 0.1898; 0.3314 0.1808 0.4328; 0.5163 0.4110 0.4366; 0.3313 0.9970 0.7014; 0.4996 0.2343 0.6825; 0.3330 0.1674 0.9409; 0.4984 0.4161 0.9544; 0.3331 0.5010 0.1980; 0.4880 0.7571 0.1805; 0.3335 0.6846 0.4342; 0.5149 0.9122 0.4325; 0.3212 0.5066 0.6929; 0.4994 0.7505 0.6929; 0.3315 0.6667 0.9399; 0.5008 0.9183 0.9403; 0.6687 0.9998 0.1868; 0.8349 0.2477 0.1882; 0.6700 0.1631 0.4374; 0.8343 0.4143 0.4380; 0.6682 0.9967 0.6884; 0.8328 0.2493 0.6883; 0.6667 0.1668 0.9378; 0.8342 0.4154 0.9379; 0.6697 0.4880 0.1855; 0.8465 0.7574 0.1831; 0.6682 0.6658 0.4526; 0.8343 0.9149 0.4382; 0.6795 0.5051 0.6879; 0.8363 0.7521 0.6914; 0.6674 0.6666 0.9416; 0.8339 0.9182 0.9374"}}, "run_times": ["one phase's search with PET-MAD, and its r²SCAN+rVV10 relaxations in our DFT code (96 atoms): 147 s on 4 vCPUs (AMD EPYC).", "one phase's search with PET-MAD, and its r²SCAN+rVV10 relaxations in our DFT code (96 atoms): 113 s on 8 vCPUs (AMD EPYC).", "one phase's r²SCAN+rVV10 relaxations in our DFT code as a clamped film, with starts and steps from PET-MAD (96 atoms): 170 s on 4 vCPUs (AMD EPYC).", "r²SCAN+rVV10 relaxations and responses to fields and strains, for 1 phase, in our DFT code (96 atoms): 808 s on 8 vCPUs (AMD EPYC).", "the phases relaxed again in r²SCAN, in our DFT code, with steps from PET-MAD (96 atoms): 75 s on 4 vCPUs (AMD EPYC).", "r²SCAN relaxations and responses to fields and strains, for 1 phase, in our DFT code (96 atoms): 553 s on 8 vCPUs (AMD EPYC).", "the phases relaxed again in PBEsol, in our DFT code, with steps from PET-MAD (96 atoms): 50 s on 4 vCPUs (AMD EPYC).", "PBEsol relaxations and responses to fields and strains, for 1 phase, in our DFT code (96 atoms): 276 s on 8 vCPUs (AMD EPYC).", "the phases relaxed again in LDA, in our DFT code, with steps from PET-MAD (96 atoms): 47 s on 4 vCPUs (AMD EPYC).", "LDA relaxations and responses to fields and strains, for 1 phase, in our DFT code (96 atoms): 245 s on 8 vCPUs (AMD EPYC).", "HSE06 single points in our DFT code, with a search for lower electronic states (96 atoms): 9 s on one H200."]}